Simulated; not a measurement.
{"formula": "SeCl4", "space_group": "C2/c", "property": "relaxed structure and ground state", "method": {"name": "rev-vdW-DF2", "program": "VASP 6.6.1", "in_general": "The crystal is relaxed with density functional theory in VASP, a plane-wave PAW code, using rev-vdW-DF2, a nonlocal van der Waals functional, with spin. DFT starts from a learned potential's guess (PET-MAD or PET-OMat) where that lies near the starting structure, and from the starting structure too where the guess goes far. A few collinear magnetic orders are tried wherever a moment survives, and the relaxation keeps the starting symmetry unless such an order lowers it. All this is at 0 K, for perfectly ordered crystals, without zero-point energy, spin–orbit coupling or a Hubbard U. VASP gives the energies, forces and stresses, and our own optimiser moves the atoms and the cell, with the stress corrected for the finite cutoff."}, "values": {"volume_Å3_per_atom": 26.62, "density_g_per_cm3": 2.75, "formation_energy_eV_per_atom": -0.512, "band_gap_eV": 2.75, "least_direct_gap_eV": 2.79, "magnetic_order": "none"}, "structure": {"cell": {"a": 16.301, "b": 10.004, "c": 14.624, "beta": 116.73}, "sites": [["Se", "8f", 0.0014, 0.2315, 0.3916], ["Se", "8f", 0.1411, 0.4776, 0.8193], ["Cl", "8f", 0.0007, 0.4938, 0.8747], ["Cl", "8f", 0.0004, 0.0092, 0.3754], ["Cl", "8f", 0.1112, 0.2453, 0.0629], ["Cl", "8f", 0.1169, 0.2442, 0.5482], ["Cl", "8f", 0.128, 0.2539, 0.8096], ["Cl", "8f", 0.1287, 0.2484, 0.3142], ["Cl", "8f", 0.2413, 0.4936, 0.7545], ["Cl", "8f", 0.2423, 0.4844, 0.9848]], "relaxed_in": "rev-vdW-DF2", "starting_structure": "a measured one from the Crystallography Open Database", "before_relaxation": {"space_group": "C2/c", "cell": {"a": 16.548, "b": 9.81, "c": 15.029, "beta": 116.95}, "sites": [["Se", "8f", 0.0031, 0.2327, 0.3896], ["Se", "8f", 0.1404, 0.4714, 0.8175], ["Cl", "8f", 0.0012, 0.486, 0.8734], ["Cl", "8f", 0.0019, 0.0126, 0.3757], ["Cl", "8f", 0.1036, 0.2456, 0.0665], ["Cl", "8f", 0.114, 0.2448, 0.5376], ["Cl", "8f", 0.1299, 0.2492, 0.8092], ["Cl", "8f", 0.1309, 0.2475, 0.3143], ["Cl", "8f", 0.2363, 0.4841, 0.7573], ["Cl", "8f", 0.239, 0.4748, 0.9737]]}}, "measured": ["Measured at an unlisted temperature: a = 16.548 Å, b = 9.810 Å, c = 15.029 Å and β = 116.95° (Zeitschrift für Naturforschung B 36, 1516, 1981; COD 7221331). The relaxed volume is 2.1% smaller. In the measured cell, the relaxed fractional coordinates put every atom within 0.18 Å of its measured place. One Se atom's 3 nearest Cl in the measured crystal lie at a mean of 2.16 Å, and in the relaxed one the same atoms lie at a mean of 2.23 Å. Either the calculation or the measurement may be at fault, since published coordinates are often much less sure than the cell."], "notes_on_the_results": {"notes": ["Relaxed SeCl₄: space group C2/c, 40 atoms in the primitive cell, 26.62 Å³ per atom, 2.75 g/cm³", "Neighbours: Se1 and Se2 have 6 Cl (3 at 2.22 to 2.25 and 3 at 2.74 to 2.80 Å) [SeCl₃ trigonal pyramid]. Cl1 and Cl6 have 3 Se at 2.74 to 2.80 Å. Cl2, Cl3, Cl4, Cl5, Cl7 and Cl8 have 1 Se at 2.22 to 2.25 Å.", "The strongest bonds, judged by their lengths, form separate Se₄Cl₁₆ groups, and the shortest contact between those is Cl–Cl at 3.54 Å.", "Formation energy: −0.512 eV per atom, from trigonal Se (space group P3_121) and Cl₂ molecules.", "Magnetism: no moments survive from a start with parallel spins.", "Band gap (rev-vdW-DF2): 2.75 eV, indirect, from a point near k = (0.85, 0.04, −0.64) to the zone-boundary point k = (0.5, 0.5, 0). The least direct gap is 2.79 eV, at a point near k = (0, 0.5, 0). Here k is in the reciprocal axes of the conventional cell."]}, "run_times": {"this_calculation": ["The learned potential PET-MAD, first guess at the structure, which DFT may not use (40 atoms): 12 s on 4 vCPUs (AMD EPYC).", "VASP, rev-vdW-DF2 single point (40 atoms, 9 k-points, spin-polarised, light settings): 3.1 min on 32 vCPUs (Intel Xeon).", "The learned potential PET-OMat, finite-difference Hessian to precondition DFT's relaxation, 2 runs (40 atoms): 12 to 13 s each on 4 vCPUs (AMD EPYC).", "VASP, rev-vdW-DF2 relaxation, 2 runs (40 atoms): 12 min (24 k-points, 3 steps) and 17 min (9 k-points, 10 steps) on 32 vCPUs.", "VASP, rev-vdW-DF2 single point with band energies (40 atoms, 15 k-points, bands at 137 k-points): 16 min on 32 vCPUs (AMD EPYC).", "Together these used 25 vCPU-hours."]}}